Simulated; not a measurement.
{"formula": "AgI", "space_group": "P6_3mc", "property": "relaxed structure and ground state", "method": {"name": "OFR2", "program": "VASP 6.6.1", "in_general": "The crystal is relaxed with density functional theory in VASP, a plane-wave PAW code, using OFR2, a meta-GGA functional that takes the density's Laplacian in place of the orbitals' kinetic energy, with spin. DFT starts from a learned potential's guess (PET-MAD or PET-OMat) where that lies near the starting structure, and from the starting structure too where the guess goes far. A few collinear magnetic orders are tried wherever a moment survives, and the relaxation keeps the starting symmetry unless such an order lowers it. All this is at 0 K, for perfectly ordered crystals, without zero-point energy, spin–orbit coupling, a Hubbard U or long-range dispersion forces. VASP gives the energies, forces and stresses, and our own optimiser moves the atoms and the cell, with the stress corrected for the finite cutoff. In our tests 14 of 17 magnets with up to four atoms gave a result, for 4 to 38 core-hours each, and most larger ones hadn't after three hours on 16 CPUs. Its stress missed its energy's slope by enough to move the volumes of elemental H, Mn and Fe by 4 to 5%, and its forces on Zr were noisy by up to 0.08 eV/Å. Two elements that it doesn't take here converged in it to energies that seem too low by over 0.1 eV per atom, and a compound could do the same.", "caveats": ["Spin–orbit coupling, which is left out, may narrow this gap. In our tests on 207 iodides, pooled over methods from PBE and r²SCAN to hybrids and G₀W₀, it took 0.2 eV off the gap in the median, and up to 0.5.", "In our tests this functional took one or more elements, which it isn't run on, to energies that seem too low by over 0.1 eV per atom. A compound could do the same."]}, "structure": {"cell": {"a": 4.586, "c": 7.477}, "sites": [["Ag", "2b", "1/3", "2/3", 0], ["I", "2b", "1/3", "2/3", 0.3751]], "relaxed_in": "OFR2", "starting_structure": "a measured one from the Crystallography Open Database", "before_relaxation": {"space_group": "P6_3mc", "cell": {"a": 4.59, "c": 7.52}, "sites": [["Ag", "2b", "1/3", "2/3", 0], ["I", "2b", "1/3", "2/3", 0.37]]}}, "values": {"volume_Å3_per_atom": 34.04, "density_g_per_cm3": 5.73, "formation_energy_eV_per_atom": -0.231, "band_gap_eV": 1.5, "least_direct_gap_eV": 1.5, "magnetic_order": "none"}, "measured": ["Measured at an unlisted temperature: a = 4.590 Å and c = 7.520 Å (Helmholz, The Journal of Chemical Physics, 1935; COD 1011025). Cells that old were often given in kX units, and so may be 0.2% too short. The relaxed volume is 0.8% smaller. In the measured cell, the relaxed fractional coordinates put every atom within 0.02 Å of its measured place."], "notes_on_the_results": {"notes": ["Relaxed AgI: space group P6_3mc, 4 atoms in the primitive cell, 34.04 Å³ per atom, 5.73 g/cm³", "Neighbours: Ag has 4 I (1 at 2.80 and 3 at 2.81 Å) [AgI₄ tetrahedron]. I has 4 Ag (1 at 2.80 and 3 at 2.81 Å).", "Formation energy: −0.231 eV per atom, from fcc Ag (space group Fm-3m) and solid I₂ (space group Cmce).", "Magnetism: no moments survive from a start with parallel spins.", "Band gap (OFR2): 1.50 eV, direct, at Γ. Spin–orbit coupling, which is left out, may narrow this gap. In our tests on 207 iodides, pooled over methods from PBE and r²SCAN to hybrids and G₀W₀, it took 0.2 eV off the gap in the median, and up to 0.5."]}, "run_times": {"this_calculation": ["The learned potential PET-MAD, first guess at the structure, which DFT may not use (4 atoms): 11 s on 4 vCPUs (AMD EPYC).", "VASP, OFR2 single point, 2 runs (4 atoms): 78 s (48 k-points, spin-polarised, light settings) and 1.9 min (196 k-points) on 4 vCPUs (AMD EPYC).", "The learned potential PET-OMat, finite-difference Hessian to precondition DFT's relaxation (4 atoms): 8 s on 4 vCPUs (Intel Xeon).", "VASP, OFR2 relaxation (4 atoms, 48 k-points, 4 steps): 9.4 min on 4 vCPUs (AMD EPYC).", "VASP, OFR2 single point with band energies (4 atoms, 75 k-points, bands at 63 k-points): 2.4 min on 4 vCPUs (AMD EPYC).", "Together these used 62 vCPU-minutes."]}}